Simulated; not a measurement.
{"formula": "C14H8CuN6O2", "space_group": "P-1", "property": "orbital make-up of the electronic states", "method": {"name": "r²SCAN+rVV10, with Löwdin's projections of the states", "program": "our DFT code", "known_error": "In our tests on 61 crystals, our DFT code and VASP agreed within 0.05 eV on a centre and 1 point on a share nine times in ten, but another choice of orbitals often changes a share by 10 to 60% of itself, and typically moves a centre by 0.1 eV, or by 0.3 for an early metal's d and 0.7 for a metal's p."}, "notes": ["Our DFT code projects the states on free atoms' orbitals, made orthogonal by Löwdin's method, and our own script averages over energy, so counts and shares are approximate.", "A shell's centre is the mean energy of the middle 80% of its filled states, over all its element's atoms, and its marks are the means around their 10% and 90% points. Its count includes its share of the bonds, so a formally empty shell has one too.", "Energies are from the valence-band top, and states are counted down to −12 eV. A shell may have gaps between its marks, so its centre is a mean and needn't be a level. Weight in a distant band can pull a mark far out, and the centre too.", "The shares of the highest filled and the lowest empty state are means over any states that are degenerate with them. Those within 0.3 eV can differ, since a flatter band nearby can outweigh that state.", "The rest of the states lies in shells that aren't named, such as most elements' outer s, or in no orbital, as between the atoms. Most metals' empty p shells aren't projected on, so their neighbours' counts and shares take in part of that weight.", "The remaining notes are on the crystal's structure and ground state.", "Without a U, the gap in r²SCAN+rVV10 of a compound with moments on an open d shell can be several times too narrow.", "r²SCAN+rVV10 can choose the wrong magnetic order, or give one to a crystal that really has none."], "caution": "Some of these results are doubtful; see the notes after them.", "values": {"filled_shells": {"Cu 3d": {"electrons_per_atom": 9.3, "centre_eV": -2.8, "lower_mark_eV": -4.9, "upper_mark_eV": -1.7}, "C 2p": {"electrons_per_atom": 2.5, "centre_eV": -5.7, "lower_mark_eV": -9.7, "upper_mark_eV": -2.3}, "O 2p": {"electrons_per_atom": 4.4, "centre_eV": -4.32, "lower_mark_eV": -8.6, "upper_mark_eV": -0.9}, "N 2p": {"electrons_per_atom": 3.2, "centre_eV": -5.32, "lower_mark_eV": -8.3, "upper_mark_eV": -2.3}, "H 1s": {"electrons_per_atom": 0.6, "centre_eV": -6.63, "lower_mark_eV": -10.0, "upper_mark_eV": -4.1}}, "shares_within_0.3_eV_of_the_valence_band_top_percent": {"N 2p": 30, "O 2p": 27, "Cu 3d": 22, "C 2p": 6, "H 1s": 1, "the rest": 14}, "shares_within_0.3_eV_of_the_conduction_band_bottom_percent": {"N 2p": 35, "Cu 3d": 23, "C 2p": 20, "O 2p": 13, "H 1s": 1, "the rest": 10}, "shares_of_the_highest_filled_state_percent": {"N 2p": 30, "O 2p": 29, "Cu 3d": 21, "C 2p": 6, "H 1s": 1, "the rest": 13}, "shares_of_the_lowest_empty_state_percent": {"N 2p": 46, "C 2p": 36, "O 2p": 12, "the rest": 6}, "other_spins_edge_below_the_valence_band_top_eV": 0.72, "other_spins_edge_above_the_conduction_band_bottom_eV": 0.04, "top_and_bottom_have_opposite_spins": false}, "structure": {"cell": {"a": 4.139, "b": 6.821, "c": 11.283, "alpha": 89.35, "beta": 91.1, "gamma": 101.81}, "sites": [["Cu", "1a", 0, 0, 0], ["C", "2i", 0.0158, 0.2229, 0.6554], ["C", "2i", 0.0606, 0.127, 0.7623], ["C", "2i", 0.1288, 0.6111, 0.3429], ["C", "2i", 0.1717, 0.648, 0.1328], ["C", "2i", 0.2189, 0.5431, 0.2353], ["C", "2i", 0.2302, 0.9612, 0.7726], ["C", "2i", 0.3583, 0.8771, 0.6746], ["O", "2i", 0.4765, 0.7807, 0.9019], ["N", "2i", 0.0385, 0.8109, 0.1337], ["N", "2i", 0.2828, 0.8992, 0.8821], ["N", "2i", 0.4599, 0.7998, 0.5967], ["H", "2i", 0.0953, 0.1678, 0.5735], ["H", "2i", 0.1748, 0.536, 0.4246], ["H", "2i", 0.2512, 0.6067, 0.0474], ["H", "2i", 0.331, 0.4137, 0.2296]], "relaxed_in": "r²SCAN+rVV10", "starting_structure": "a measured one from the Crystallography Open Database"}, "ground_state": {"method": "r²SCAN+rVV10", "program": "our DFT code", "energy_above_hull_meV_per_atom": 386, "magnetic_order": "ferromagnetic", "kind_of_order_is_decided_in_this_method": false}, "notes_on_the_results": {"notes": ["What a shell has below the lowest energy that is counted, as in the 2s bands of N, O and F, is left out, so its count can be short. That limit may run through a band here, so the marks and centres of H 1s may depend on it.", "The remaining notes are on the crystal's structure and ground state.", "The magnetic order is undecided, since the lowest states are too close to rank with confidence.", "The gap depends on the order: in r²SCAN+rVV10 and on the same k-points, another state, with opposed spins and no net moment, has a gap that is 0.07 eV wider."]}, "run_times": {"this_property": ["Our DFT code, r²SCAN+rVV10 single point with density of states (31 atoms, 72 k-points, 630-point k-mesh for the density of states, spin-polarised): 2.0 min on 16 vCPUs (AMD EPYC)."]}}